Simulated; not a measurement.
{"formula": "LiMnPu2O8", "space_group": "Cmmm", "property": "orbital make-up of the electronic states", "method": {"name": "r²SCAN+U (U = 1.7 eV on Mn and 1 eV on Pu), with Löwdin's projections of the states", "program": "dft", "known_error": "We haven't tested it with a U on an f shell, and without a U another choice of orbitals often changes a share by 10 to 60% of itself, and typically moves a centre by 0.1 eV, or by 0.3 for an early metal's d and 0.7 for a metal's p."}, "notes": ["The DFT code projects the states on free atoms' orbitals, made orthogonal by Löwdin's method, and our own script averages over energy, so counts and shares are approximate.", "A shell's centre is the mean energy of the middle 80% of its filled states, over all its element's atoms, and its marks are the means around their 10% and 90% points. Its count includes its share of the bonds, so a formally empty shell has one too.", "What a shell has below the lowest energy that is counted, as in the 2s bands of N, O and F, is left out, so its count can be short.", "Energies are from the valence-band top, and states are counted down to −12 eV. A shell may have gaps between its marks, so its centre is a mean and needn't be a level. Weight in a distant band can pull a mark far out, and the centre too.", "The U lowers the filled states of the shell that it acts on and raises the empty ones, so these figures depend on its size.", "In reality the 5f states of Pu are much changed by spin–orbit coupling and by correlation, which are left out, so their figures are only a rough guide.", "The shares of the highest filled and the lowest empty state are means over any states that are degenerate with them. Those within 0.3 eV can differ, since a flatter band nearby can outweigh that state.", "The rest of the states lies in shells that aren't named, such as most elements' outer s, or in no orbital, as between the atoms. Most metals' empty p shells aren't projected on, so their neighbours' counts and shares take in part of that weight.", "The d shell of Pu is wide enough to take in part of the neighbours' states, so its weight in the filled states can be too high.", "The remaining notes are on the crystal's structure and ground state.", "In our tests on oxides, the gap in r²SCAN with a U missed measured ones by 0.5 eV on average, and was about as often too wide as too narrow.", "r²SCAN+U can choose the wrong magnetic order, or give one to a crystal that really has none."], "caution": "The crystal's structure or ground state is in some doubt; see the notes after the results.", "structure": {"cell": {"a": 6.447, "b": 6.437, "c": 6.945}, "sites": [["Li", "2a", 0, 0, 0], ["Mn", "2d", 0, 0, 0.5], ["Pu", "4l", 0, 0.5, 0.2459], ["O", "4i", 0, 0.3051, 0], ["O", "4j", 0, 0.2893, 0.5], ["O", "8o", 0.2058, 0, 0.2612]], "relaxed_in": "r²SCAN+U (U = 1.7 eV on Mn and 1 eV on Pu)", "starting_structure": "a calculated one from the Alexandria database"}, "values": {"filled_shells": {"Mn 3d": {"electrons_per_atom": 4.8, "centre_eV": -3.85, "lower_mark_eV": -5.4, "upper_mark_eV": -1.2}, "Pu 6d": {"electrons_per_atom": 1.5, "centre_eV": -3.86, "lower_mark_eV": -5.3, "upper_mark_eV": -2.0}, "Pu 5f": {"electrons_per_atom": 4.7, "centre_eV": -2.04, "lower_mark_eV": -3.8, "upper_mark_eV": -0.5}, "O 2p": {"electrons_per_atom": 4.6, "centre_eV": -2.9, "lower_mark_eV": -4.9, "upper_mark_eV": -1.0}}, "shares_within_0.3_eV_of_the_valence_band_top_percent": {"Pu 5f": 54, "O 2p": 39, "Mn 3d": 4, "Pu 6d": 1, "the rest": 3}, "shares_within_0.3_eV_of_the_conduction_band_bottom_percent": {"Pu 5f": 47, "Mn 3d": 26, "O 2p": 18, "Pu 6d": 2, "the rest": 7}, "shares_of_the_highest_filled_state_percent": {"O 2p": 49, "Pu 5f": 43, "Mn 3d": 3, "Pu 6d": 1, "the rest": 3}, "shares_of_the_lowest_empty_state_percent": {"Pu 5f": 42, "Mn 3d": 33, "O 2p": 13, "Pu 6d": 3, "the rest": 9}, "other_spins_edge_below_the_valence_band_top_eV": 0.42, "other_spins_edge_above_the_conduction_band_bottom_eV": 1.38, "top_and_bottom_have_opposite_spins": false}, "ground_state": {"method": "r²SCAN+U", "program": "dft", "energy_above_hull_meV_per_atom": 200, "magnetic_order": "ferromagnetic", "kind_of_order_is_decided_in_this_method": false}, "notes_on_the_results": {"notes": ["The remaining notes are on the crystal's structure and ground state.", "The ground state's moments on plutonium are the spins alone, without the orbital moments that spin–orbit coupling brings. The real moments on plutonium, and their order, may be quite different, or they may vanish.", "A distortion to a lower symmetry strains the crystal by up to 0.9% and shifts atoms by up to 0.08 Å, which is averaged out in the structure that is given.", "The electrons with a U may settle in several states, and this is the lowest that a search found in this cell."]}, "run_times": {"this_property": ["r²SCAN+U single point with density of states (24 atoms, 140 k-points, 576-point k-mesh for the density of states, spin-polarised): 3.4 min on 16 vCPUs (Intel Xeon)."]}}